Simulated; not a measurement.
{"material": "amorphous B₅₈H₃₃Si₉ at 1.526 g/cm³", "nominal_atomic_percent": {"B": 58.0, "H": 33.0, "Si": 9.0}, "how_its_cells_were_made": "Learned potentials (NEPs) cooled 6 melts of about 130 atoms (starting temperature 2000 to 2500 K) at 4.7 to 71 K/ps, at the stated density. Of several coolings of each, the amorphous one of lowest energy was annealed by the learned potential PET-MAD. The amorphous ones were 6 from NEP89. VASP, in r²SCAN+rVV10 without spin, then relaxed each glass's atoms at 0 K. Springs hindered gas molecules from forming while it was hot. The density is an input. So fast a quench leaves far more dangling bonds than a real film has, and the composition may really crystallise or unmix.", "cell": "Number 4 of 5. One cell's values scatter about the glass's.", "atoms_in_the_cell": {"B": 75, "H": 43, "Si": 11}, "structure": {"method": "A learned potential's quench, last relaxed in r²SCAN+rVV10 by our DFT code.", "cubic_cell_side_angstrom": 10.817, "positions_angstrom": {"B": [[0.44, 7.95, 6.48], [2.21, 10.78, 0.27], [3.78, 4.23, 4.11], [8.4, 9.96, 4.5], [2.69, 2.84, 7.17], [0.23, 7.32, 4.81], [1.9, 3.77, 4.43], [3.28, 4.48, 6.95], [0.42, 9.25, 5.18], [10.09, 6.63, 6.51], [8.82, 4.8, 9.8], [1.76, 3.92, 6.22], [1.89, 2.07, 3.99], [7.3, 4.76, 0.04], [1.04, 9.41, 0.65], [9.96, 8.1, 7.6], [1.59, 10.44, 1.93], [7.58, 9.11, 5.91], [4.66, 2.83, 3.33], [9.57, 3.81, 1.95], [8.13, 6.61, 4.25], [1.77, 7.81, 0.87], [4.98, 10.34, 1.51], [8.24, 7.76, 7.04], [8.94, 9.46, 7.11], [5.86, 3.63, 5.97], [4.56, 4.9, 5.63], [4.46, 3.05, 7.15], [2.83, 4.97, 5.33], [2.73, 7.86, 2.33], [9.69, 1.97, 1.55], [1.64, 2.19, 5.77], [9.7, 6.09, 4.82], [4.19, 8.68, 10.11], [1.2, 8.74, 2.29], [9.79, 10.44, 5.72], [9.05, 8.86, 3.19], [2.8, 1.01, 4.95], [3.39, 1.42, 3.32], [4.58, 1.19, 4.76], [9.21, 2.88, 7.12], [7.6, 4.25, 1.67], [5.45, 1.96, 6.17], [7.27, 7.36, 5.61], [10.23, 4.71, 0.51], [7.94, 2.03, 9.87], [8.72, 5.41, 0.68], [9.06, 2.94, 5.3], [9.76, 1.89, 10.49], [8.3, 1.5, 0.64], [9.0, 3.23, 8.89], [5.53, 4.16, 4.31], [3.49, 10.29, 9.92], [10.74, 3.1, 0.66], [5.15, 8.71, 0.76], [10.78, 8.57, 3.49], [7.04, 2.97, 0.38], [7.45, 3.64, 9.51], [2.38, 8.94, 10.35], [5.11, 10.13, 10.56], [3.97, 0.47, 0.45], [10.67, 9.53, 6.91], [5.89, 2.47, 4.6], [2.93, 3.11, 3.06], [10.37, 3.52, 9.84], [3.32, 0.17, 2.1], [4.23, 8.84, 2.31], [8.19, 2.67, 2.05], [10.08, 10.1, 4.01], [3.5, 8.09, 0.78], [8.45, 6.17, 6.01], [7.5, 8.43, 4.22], [2.66, 9.5, 2.96], [3.7, 1.5, 6.44], [9.77, 7.18, 3.48]], "H": [[4.15, 1.64, 0.29], [2.63, 3.53, 1.99], [7.45, 1.15, 9.24], [5.89, 10.77, 2.15], [1.59, 0.84, 10.59], [6.06, 10.46, 9.95], [0.77, 1.87, 3.5], [5.16, 2.88, 2.25], [6.12, 8.02, 0.88], [8.74, 9.05, 2.06], [2.26, 2.56, 8.24], [1.07, 2.9, 0.88], [4.42, 7.97, 9.19], [1.88, 8.51, 9.36], [10.34, 0.96, 10.04], [10.79, 9.52, 0.13], [0.31, 5.47, 0.61], [4.82, 3.01, 8.28], [6.61, 9.7, 6.28], [0.72, 4.34, 6.6], [10.15, 7.84, 8.75], [2.84, 6.84, 3.06], [7.77, 0.18, 4.15], [1.31, 6.84, 0.39], [8.49, 10.14, 7.98], [0.58, 3.66, 9.24], [3.29, 10.71, 8.83], [8.96, 5.75, 9.09], [0.53, 10.21, 7.63], [6.37, 5.49, 10.72], [0.94, 4.33, 3.87], [5.06, 0.11, 4.6], [6.56, 3.8, 8.73], [6.22, 1.26, 6.76], [10.57, 5.75, 7.15], [10.05, 6.58, 2.5], [7.89, 0.39, 0.8], [3.28, 5.27, 7.84], [5.91, 2.63, 0.49], [1.52, 7.64, 6.96], [8.68, 6.57, 0.95], [3.67, 0.58, 7.18], [7.61, 7.55, 8.03]], "Si": [[7.75, 2.16, 3.96], [9.86, 4.27, 3.99], [10.79, 0.61, 2.62], [2.17, 6.81, 4.92], [6.73, 5.47, 3.15], [3.75, 8.35, 5.69], [10.39, 1.58, 6.09], [5.33, 6.81, 5.68], [5.67, 7.83, 3.41], [7.81, 4.24, 6.41], [2.31, 9.92, 4.88]]}}, "density": {"method": "It's an input.", "g_per_cm3": 1.53}, "pressure": {"method": "The static pressure at that density, in r²SCAN+rVV10 by our DFT code.", "known_error": "It was within 1.5 GPa of VASP's in 19 films. It depends on the quench, and isn't a prediction of a deposited film's stress.", "gpa": -2.2}, "thermal_conductivity": {"method": "Calculated by the harmonic theory of Allen and Feldman, in r²SCAN+rVV10 without spin, by our plane-wave PAW DFT code. That relaxed the cell's atoms again at its volume, to 0.003 eV/Å, and found its force constants by perturbation theory, at 500 eV and the k-point (¼, ¼, ¼). They were interpolated to 4×4×4 wavevectors, with the long-ranged forces of the Born charges. A mode's diffusivity sums its couplings to the others by the heat flux, and we gave that sum's delta function a Gaussian's standard deviation of 1.9 meV, which is four spacings of the lower half of the modes. The modes have Bose–Einstein statistics, and the structure is frozen at every temperature. Anharmonicity, the long free paths of sound waves, any electrons' heat and a film's interfaces are left out.", "known_error": "It failed its check, and can read far too low. For 17 films of silicon nitride, silicon and carbon at room temperature, it gave a median 0.7 of the measured value, and 0.4 to 1.0 for eight in ten. It told them apart no better than one constant does. Hydrogenated silicon came out at a third of the measured value, and a bulk diamond-like carbon at under a tenth. Three carbon films read 0.8 to 1.5 at room temperature, and 0.4 to 0.9 at 100 K.", "cautions": ["Some of these results are doubtful; see the notes after them."], "at_300_k_w_per_m_k": 0.381, "along_x_y_and_z_at_300_k_w_per_m_k": [0.495, 0.442, 0.206], "by_temperature_w_per_m_k": {"100 K": 0.195, "150 K": 0.262, "200 K": 0.312, "250 K": 0.351, "300 K": 0.381, "400 K": 0.424, "500 K": 0.451, "600 K": 0.468}, "notes_on_the_results": {"cautions": ["In this cell, halving or doubling the Gaussian changes the value at 100 K by 15%."]}}, "dielectric_response": {"method": "Perturbation theory in r²SCAN+rVV10 by our DFT code, on a shifted 2×2×2 mesh, with the ions' part from the harmonic modes at Γ. One soft mode can dominate that part in a cell.", "known_error": "These weren't checked against measurements, and defect levels in a quenched cell's gap can inflate them. In 16 cells the electronic constant was a median 7% above that of a method in VASP, and the static one 11%.", "electronic_dielectric_constant": 6.05, "static_dielectric_constant": 7.59, "mean_born_charges_e": {"B": -0.07, "H": -0.27, "Si": 1.52}}, "notes_on_the_results": {"remarks": ["At this density 1 of the 6 melts ended with a large hole, or with no network that runs through the cell in all three directions, and is left out."]}, "run_times": ["r²SCAN+rVV10 relaxation, perturbation theory with a field and Allen–Feldman sums in our DFT code (129 atoms): 910 s on 16 vCPUs (AMD EPYC)."]}